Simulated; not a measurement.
{"formula": "NaPb2MoF8", "space_group": "P2/m", "property": "relaxed structure and formation energy", "method": {"name": "r²SCAN+U (U = 2.7 eV on Mo)", "program": "dft", "known_error": "On oxides and halides with a U in our tests, it missed measured formation enthalpies by 0.03 eV per atom and volumes by 1% on average. Its competing phases and elements may have used any of our builds. Put on one zero, their energies agreed within 0.13 meV per atom in nine of ten, but about one magnetic run in fifty ended in another state."}, "notes": ["The values with spin–orbit coupling rest on a further run, with no atom moved and the spins started along c. All the others leave it out. In our tests on four compounds of Pb, formation energies lay 0.12 eV per atom below measured enthalpies on average without the coupling, and 0.03 below with it.", "The hull is built from a list of measured and predicted phases of these elements, in the same method. Most of those were relaxed by a learned potential and then loosely by DFT, which in a few left the potential's cell as it was.", "The energies of the metals with a U, and of O₂, F₂ and Cl₂, each have a shift that is fitted to measured formation enthalpies.", "In our tests on fluorides of Cr and Co, the method favoured the metal's higher valence by about 0.2 eV per metal atom, which bears on the energy above the hull.", "A label such as F1 counts that element's sites, in the structure's order.", "The formation energy is relative to bcc Na, fcc Pb, Mo's fitted energy and F₂'s fitted energy.", "Our list of phases has no other structure of this formula, so none was compared.", "Its gap is called direct or indirect in the zone of the magnetic cell, which is twice as large as the crystal's primitive cell and folds its bands.", "The gap in r²SCAN+U may be too narrow, but a U on Mo or W can also open a gap in a crystal that is really a metal.", "r²SCAN+U can choose the wrong magnetic order, or give one to a crystal that really has none."], "structure": {"cell": {"a": 4.346, "b": 7.735, "c": 5.638, "beta": 95.47}, "sites": [["Na", "1a", 0, 0, 0], ["Pb", "2l", 0.5, 0.2476, 0.5], ["Mo", "1b", 0, 0.5, 0], ["F", "2m", 0.4288, 0, 0.25], ["F", "2n", 0.4141, 0.5, 0.2115], ["F", "4o", 0.0597, 0.29, 0.7706]], "relaxed_in": "r²SCAN+U (U = 2.7 eV on Mo)", "before_relaxation": {"source": "a calculated one from the Alexandria database", "space_group": "P2/m", "cell": {"a": 4.458, "b": 7.842, "c": 5.704, "beta": 94.71}, "sites": [["Na", "1a", 0, 0, 0], ["Pb", "2l", 0.5, 0.247, 0.5], ["Mo", "1b", 0, 0.5, 0], ["F", "2m", 0.4107, 0, 0.2541], ["F", "2n", 0.4061, 0.5, 0.2161], ["F", "4o", 0.0696, 0.2896, 0.7708]]}}, "values": {"formation_energy_eV_per_atom": -2.687, "energy_above_hull_meV_per_atom": 44, "band_gap_eV": 3.46, "gap_is_direct": true, "least_direct_gap_eV": 3.46, "density_g_per_cm3": 6.03, "volume_Å3_per_atom": 15.72, "magnetic_order": "antiferromagnetic", "kind_of_order_is_decided_in_this_method": true, "net_moment_μB_per_formula_unit": 0.0, "formation_energy_with_spin_orbit_eV_per_atom": -2.623, "band_gap_with_spin_orbit_eV": 3.18, "dimensions_of_bonding": 3, "is_polar": false, "nearest_neighbours_Å": {"Mo–F": 2.06, "Na–F": 2.23, "Pb–F": 2.38}, "neighbours": {"Na": "8 F (2 at 2.23, 4 at 2.61 and 2 at 2.97 Å, the nearest two 180° apart) [distorted NaF₈ cube]", "Pb": "8 F at 2.38 to 2.76 Å [PbF₈ cube]", "Mo": "6 F (2 at 2.06 and 4 at 2.11 Å) [MoF₆ octahedron, angles 78 to 102°]", "F1": "2 Na at 2.23 and 2.97 Å and 2 Pb at 2.38 Å", "F2": "1 Mo at 2.06 Å and 2 Pb at 2.55 Å", "F3": "1 Mo at 2.11 Å, 2 Pb at 2.58 and 2.76 Å and 1 Na at 2.61 Å"}, "shortest_distances_of_other_pairs_Å": {"Pb–Pb": 3.83, "Na–Mo": 3.87, "Na–Pb": 3.89, "Pb–Mo": 3.91}, "lowest_mixture_of_other_formulas": [{"formula": "PbF2", "space_group": "Fm-3m", "share_of_atoms": 0.5, "formation_energy_eV_per_atom": -2.571, "structure_is_from": "the Materials Project"}, {"formula": "NaMoF4", "space_group": "P2_1/c", "share_of_atoms": 0.5, "formation_energy_eV_per_atom": -2.89, "structure_is_by_analogy": true}], "energy_above_that_mixture_meV_per_atom": 44}, "notes_on_the_results": {"notes": ["DFT reaches this structure both by itself and after a learned potential has taken the relaxation's first steps. No distortion of lower symmetry was looked for, except any that an order of spins or orbitals brings, so the crystal may be unstable against one.", "Through its 8 F, Na shares edges with 2 Na, 8 Pb and 2 Mo. Through its 8 F, Pb shares edges with 4 Na, 4 Pb and 2 Mo, and corners with 2 Mo. Through its 6 F, Mo shares edges with 2 Na and 4 Pb, and corners with 4 Pb.", "Occupations of the d shells' natural orbitals, out of 1 for each spin, with U = 2.7 eV on Mo: Mo, majority 0.99, 0.98 × 2, 0.23 × 2 and minority 0.20, 0.19, 0.09, 0.08 × 2."]}, "run_times": {"relaxation_and_ground_state": ["The learned potential PET-MAD, first guess at the structure, which DFT may not use (12 atoms): 10 s on 4 vCPUs (Intel Xeon).", "r²SCAN+U single point, 12 runs: from 6 s (12 atoms, 36 k-points, spin-polarised, light settings) to 26 s (24 atoms, 18 k-points, spin-polarised, light settings) on 4 vCPUs, summing to 2.8 min.", "r²SCAN+U relaxation, 6 runs (spin-polarised): from 9 s (12 atoms, 36 k-points, 6 steps) to 37 s (12 atoms, 216 k-points, 2 steps) on 16 vCPUs (Intel Xeon), summing to 2.0 min.", "r²SCAN+U single point with band energies, 3 runs (24 atoms, spin-polarised): from 13 s (16 k-points, bands at 9 k-points) to 28 s (105 k-points, bands at 65 k-points) on 16 vCPUs (Intel Xeon), summing to 56 s.", "r²SCAN+U+SOC single point with band energies, 2 runs (24 atoms, 16 k-points): 31 s (bands at 9 k-points) and 31 s (with a search for the band edges over many further k-points) on 16 vCPUs (Intel Xeon).", "Together these used 76 vCPU-minutes."]}}